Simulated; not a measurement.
{"formula": "BiO2", "space_group": "Pnna", "property": "surface energy and band edges", "of": {"face": "(0 1 0)", "termination": "half a plane of Bi, with O at 1.15 Å beneath it as cut"}, "method": {"name": "r²SCAN on a slab, with HSE06 for the band edges that are marked so", "program": "dft", "known_error": "In our tests on ten faces, ionisation energies were on average 0.4 eV off in HSE06 and 0.8 in r²SCAN, and up to 1.1 and 1.7 too low (MgO), and seven faces' affinities 0.3 and 0.4 eV off on average, and up to 0.9 and 1.2; the surface energy is untested."}, "notes": ["The cut leaves half of one plane on each side, and a face that ends in a whole plane can have very different values.", "The cut breaks 20.3 Bi–O (2.16 to 2.66 Å) bonds per nm², for the two new faces together.", "The slab is bare and stoichiometric. A learned potential (PET-OMat) chose its cut and starting positions, from which r²SCAN relaxed it, with its middle held. A reconstruction may have been missed.", "The remaining notes are on the crystal's structure and ground state.", "The gap in r²SCAN is typically 20 to 30% too narrow, by our tests."], "values": {"surface_energy_J_per_m2": 0.69, "ionisation_energy_eV": 5.74, "electron_affinity_eV": 4.18, "ionisation_energy_hse06_eV": 6.19, "electron_affinity_hse06_eV": 3.98, "gap_at_face_eV": 1.56, "tensile_surface_stress_averaged_over_directions_N_per_m": -0.9, "outer_atoms_move_out_from_slab_middle_A": {"Bi": -0.67}}, "structure": {"cell": {"a": 5.805, "b": 12.079, "c": 5.096}, "sites": [["Bi", "4c", 0.25, 0, 0.2237], ["Bi", "4d", 0.6313, 0.25, 0.25], ["O", "8e", 0.0761, 0.0951, 0.9255], ["O", "8e", 0.1283, 0.6792, 0.0047]], "relaxed_in": "r²SCAN", "starting_structure": "a guess, made by putting other elements into another crystal's structure, and relaxing or resizing it with learned potentials", "slab": {"atoms": 48, "thickness_A": 24.2, "surface_cell": {"a": 5.1, "b": 5.8, "gamma": 90.0}}}, "ground_state": {"method": "r²SCAN", "program": "dft", "energy_above_hull_meV_per_atom": 1, "magnetic_order": "none"}, "notes_on_the_results": {"notes": ["The values leave out spin–orbit coupling, which takes the crystal's gap from 1.56 to 1.53 eV, and can move both band edges."]}, "run_times": {"this_property": ["The learned potential PET-OMat, first guess at the structure, which DFT may not use (24 atoms): 8 s on 4 vCPUs (AMD EPYC).", "The learned potential PET-OMat, screening and relaxations of candidate slabs, 4 runs (at most 128 atoms): from 2.8 min (1 face) to 10 min (12 faces) on 16 vCPUs (AMD EPYC), summing to 20 min.", "r²SCAN relaxation in a fixed cell, 6 runs (cell with vacuum): from 9 s (24 atoms, 12 k-points, 7 steps) to 4.6 min (96 atoms, 4 k-points, 11 steps) on 16 vCPUs, summing to 13 min.", "r²SCAN single point, 10 runs: from 14 s (48 atoms, 16 k-points, cell with vacuum) to 2.0 min (144 atoms, 9 k-points, cell with vacuum) on 16 vCPUs, summing to 8.2 min.", "r²SCAN single point, 2 runs (24 atoms): 21 s (9 k-points, cell with vacuum) and 26 s (32 k-points) on 4 vCPUs (Intel Xeon).", "r²SCAN single point with band energies, 3 runs (cell with vacuum): from 37 s (48 atoms, 16 k-points, bands at 38 k-points) to 4.6 min (144 atoms, 9 k-points, bands at 14 k-points) on 16 vCPUs, summing to 6.8 min.", "r²SCAN single point with band energies, 2 runs (24 atoms, 24 k-points, bands at 1 k-point): 16 to 18 s each on 4 vCPUs (Intel Xeon).", "HSE06 single point with band energies (24 atoms, 24 k-points, bands at 2 k-points): 24 s on 16 vCPUs (AMD EPYC).", "HSE06 single point, 3 runs (cell with vacuum): from 22 s (24 atoms, 9 k-points) to 13 min (48 atoms, 8 k-points) on 16 vCPUs, summing to 26 min.", "Together these used 20 vCPU-hours.", "These runs were for 3 cuts of its faces together."]}}